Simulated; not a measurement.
{"formula": "Pb2RuCl8", "space_group": "C2/m", "property": "electric field gradients and quadrupole couplings", "method": {"name": "r²SCAN+rVV10", "program": "dft", "known_error": "In our tests on 74 crystals, none a known magnet or with a U, 83 quadrupole couplings lay typically 10% from the measured ones, but small ones can be far off, and in four salts with nearly degenerate d orbitals Fe's Mössbauer splittings were mostly 1.6 to 3 times too large."}, "notes": ["The gradients are for atoms at rest. Vzz is the tensor's principal value of largest size. A coupling is the size of eQVzz/h, for the isotope's tabulated quadrupole moment Q (Stone, IAEA, INDC(NDS)-0833, 2021). A site's number counts its element's sites in the structure's order.", "Spin–orbit coupling is left out, which can move the gradients at and beside Pb. In our tests it moved some heavy elements' by next to nothing, and Bi's in Bi₂Se₃ by over half.", "We haven't compared a gradient at Pb with measurement, so the known error doesn't cover it.", "The gradients are those of the magnetic state, whose order, uneven filling of the orbitals or slight distortion can give a site a gradient or an asymmetry that the structure's symmetry forbids. Where it makes a site's atoms differ, the largest is given. An NQR line leaves out the hyperfine field of that order, which would split it.", "The remaining notes are on the crystal's structure and ground state.", "Without a U, the gap in r²SCAN+rVV10 of a compound with moments on an open d shell can be several times too narrow.", "The magnetic orders were compared without spin–orbit coupling, which is strong on Ru, and can change which is lowest.", "r²SCAN+rVV10 can choose the wrong magnetic order, or give one to a crystal that really has none."], "structure": {"cell": {"a": 11.675, "b": 8.981, "c": 5.849, "beta": 102.67}, "sites": [["Pb", "4i", 0.3471, 0, 0.1289], ["Ru", "2a", 0, 0, 0], ["Cl", "4i", 0.1268, 0, 0.3543], ["Cl", "4i", 0.4077, 0, 0.6997], ["Cl", "8j", 0.1193, 0.1772, 0.8642]], "relaxed_in": "r²SCAN+rVV10", "starting_structure": "a calculated one from the Alexandria database"}, "values": {"sites": {"Pb": {"Vzz_1e21_V_per_m2": -12.7, "asymmetry": 0.52}, "Ru": {"Vzz_1e21_V_per_m2": 10.3, "asymmetry": 0.09, "isotope": "101Ru", "quadrupole_coupling_size_MHz": 114, "highest_NQR_line_MHz": 34.2}, "Cl1": {"Vzz_1e21_V_per_m2": 13.8, "asymmetry": 0.25, "Vzz_axis": "towards a neighbouring Ru", "isotope": "35Cl", "quadrupole_coupling_size_MHz": 27.3, "highest_NQR_line_MHz": 13.8}, "Cl2": {"Vzz_1e21_V_per_m2": -8.82, "asymmetry": 0.45, "Vzz_axis": "along b", "isotope": "35Cl", "quadrupole_coupling_size_MHz": 17.4, "highest_NQR_line_MHz": 9.01}, "Cl3": {"Vzz_1e21_V_per_m2": 18.0, "asymmetry": 0.26, "Vzz_axis": "towards a neighbouring Ru", "isotope": "35Cl", "quadrupole_coupling_size_MHz": 35.5, "highest_NQR_line_MHz": 17.9}}}, "ground_state": {"method": "r²SCAN+rVV10", "program": "dft", "energy_above_hull_meV_per_atom": 43, "magnetic_order": "antiferromagnetic"}, "notes_on_the_results": {"notes": ["By Löwdin's projections, Cl1's p orbital along the axis of Vzz holds 1.61 electrons, and the two across it 1.84 each on average; Cl2's p orbital along the axis of Vzz holds 1.95 electrons, and the two across it 1.76 each on average; Cl3's p orbital along the axis of Vzz holds 1.60 electrons, and the two across it 1.89 each on average. These counts move charge from anions to cations, so they compare only between sites with like neighbours, and to about 0.03 electron. In our tests such counts followed large changes of a gradient, but not always those of about 10%."]}, "run_times": {"this_property": ["r²SCAN+rVV10 single point with electric field gradients (22 atoms, 75 k-points, spin-polarised): 50 s on 16 vCPUs (Intel Xeon).", "r²SCAN+rVV10 single point (22 atoms, 75 k-points, spin-polarised): 1.9 min on 16 vCPUs (Intel Xeon).", "Together these used 45 vCPU-minutes."]}}